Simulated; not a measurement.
{"formula": "Cu2HgIn2S5", "space_group": "Cm", "property": "phonon spectrum", "method": {"name": "harmonic phonons by finite displacements in r²SCAN", "program": "The DFT code for the forces and phonopy 4.13 for the interpolation, with our own scripts for the force constants and sums", "known_error": "In our tests on crystals that r²SCAN makes metals without moments, the entropy at 298 K was typically 2% from the measured one and at worst 13% too low (13 crystals), the highest optical frequency at Γ, without any longitudinal shift, typically 4% and at worst 14% (14), and the zone's boundary wasn't tested."}, "notes": ["The force constants are from frozen waves at 6 distinct wavevectors, on a superlattice that is at least 7 Å across. The softest waves were calculated again with more k-points.", "The electrons are smeared by 0.15 eV, which weakens any anomaly that comes from the Fermi surface.", "The sums over the modes are given whether or not the crystal survives to each temperature, and leave out anharmonicity, thermal expansion and the electrons' part.", "The k-points can move a metal's low modes far: in our tests a denser mesh raised one by half in one metal, and made a large imaginary one real in another.", "An instability that the Fermi surface causes between the calculated wavevectors could be missed, as could a weak one to a uniform strain.", "The Debye temperature is that of a Debye spectrum with the same mean frequency, and can lie far from the usual one, which rests on the sound waves.", "Wavevectors q are in the reciprocal axes of the conventional cell.", "The values leave out spin–orbit coupling.", "The remaining notes are on the crystal's structure and ground state.", "r²SCAN puts Cu's and Ag's filled d levels too high, so such a compound's gap is typically 0.6 to 1.1 eV too narrow, and can close."], "caution": "Some of these results are doubtful; see the notes after them.", "structure": {"cell": {"a": 20.693, "b": 3.966, "c": 5.594, "beta": 105.4}, "sites": [["Cu", "2a", 0, 0, 0], ["Cu", "2a", 0.1904, 0, 0.1943], ["Hg", "2a", 0.4031, 0, 0.4162], ["In", "2a", 0.5949, 0, 0.6054], ["In", "2a", 0.7924, 0, 0.8068], ["S", "2a", 0.0946, 0, 0.3321], ["S", "2a", 0.2857, 0, 0.526], ["S", "2a", 0.4997, 0, 0.7936], ["S", "2a", 0.6939, 0, 0.9818], ["S", "2a", 0.9012, 0, 0.1216]], "relaxed_in": "r²SCAN", "starting_structure": "a calculated one, made by putting other elements into a structure from the Materials Project or the Crystallography Open Database and relaxing it with the learned potential PET-OMat"}, "values": {"has_imaginary_modes": false, "highest_frequency_cm-1": 338, "optical_frequencies_at_gamma_cm-1": [27, 48, 48, 57, 61, 67, 76, 84, 111, 120, 125, 137, 198, 214, 224, 237, 252, 254, 272, 274, 282, 292, 293, 296, 315, 322, 337], "frequencies_at_zone_boundary_cm-1": {"q = (1, 0, 0)": [19, 27, 33, 38, 40, 51, 61, 66, 72, 76, 78, 85, 121, 129, 139, 199, 223, 229, 237, 253, 260, 272, 275, 281, 291, 293, 300, 322, 328, 338], "q = (0, 0, 1/2)": [22, 34, 44, 50, 52, 56, 58, 61, 63, 66, 102, 108, 119, 129, 134, 207, 222, 229, 241, 252, 253, 263, 270, 278, 289, 293, 310, 322, 326, 326], "q = (1, 0, 1/2)": [22, 36, 41, 48, 54, 56, 59, 61, 64, 67, 101, 112, 118, 127, 134, 207, 221, 229, 243, 252, 252, 261, 275, 278, 289, 290, 308, 322, 324, 329], "q = (1/2, 1/2, 0)": [29, 42, 45, 63, 69, 71, 75, 80, 80, 83, 116, 132, 137, 144, 147, 222, 247, 251, 270, 270, 276, 280, 283, 288, 295, 301, 311, 316, 321, 334], "q = (1/2, 1/2, 1/2)": [31, 39, 43, 61, 65, 70, 75, 76, 83, 88, 116, 132, 136, 143, 144, 220, 239, 247, 260, 268, 276, 281, 284, 296, 301, 304, 313, 316, 319, 331]}, "dispersion_cm-1": {"(ζ, 0, 0)": {"ζ = 0": [0, 0, 0, 27, 48, 48, 57, 61, 67, 76, 84, 111, 120, 125, 137, 198, 214, 224, 237, 252, 254, 271, 274, 282, 292, 293, 296, 315, 322, 337], "ζ = 1/2*": [12, 18, 27, 35, 44, 48, 59, 59, 66, 76, 84, 100, 121, 127, 138, 199, 222, 223, 237, 253, 256, 272, 274, 282, 291, 293, 298, 318, 325, 338], "ζ = 1": [19, 27, 33, 38, 40, 51, 61, 66, 72, 76, 78, 85, 121, 129, 139, 199, 223, 229, 237, 253, 260, 272, 275, 281, 291, 293, 300, 322, 328, 338]}, "(0, ζ, 0)": {"ζ = 0": [0, 0, 0, 27, 48, 48, 57, 61, 67, 76, 84, 111, 120, 125, 137, 198, 214, 224, 237, 252, 254, 271, 274, 282, 292, 293, 296, 315, 322, 337], "ζ = 1/2*": [29, 42, 45, 63, 69, 71, 75, 80, 80, 83, 116, 132, 136, 145, 146, 221, 247, 251, 270, 271, 276, 281, 282, 288, 295, 301, 311, 316, 321, 334], "ζ = 1": [19, 27, 33, 38, 40, 51, 61, 66, 72, 76, 78, 85, 121, 129, 139, 199, 223, 229, 237, 253, 260, 272, 275, 281, 291, 293, 300, 322, 328, 338]}, "(0, 0, ζ)": {"ζ = 0": [0, 0, 0, 27, 48, 48, 57, 61, 67, 76, 84, 111, 120, 125, 137, 198, 214, 224, 237, 252, 254, 271, 274, 282, 292, 293, 296, 315, 322, 337], "ζ = 1/4*": [21, 28, 40, 43, 47, 52, 57, 65, 65, 69, 78, 113, 123, 129, 134, 203, 219, 226, 239, 252, 254, 264, 275, 280, 288, 291, 306, 317, 325, 331], "ζ = 1/2": [22, 34, 44, 50, 52, 56, 58, 61, 63, 66, 102, 108, 119, 129, 134, 207, 222, 229, 241, 252, 253, 263, 270, 278, 289, 293, 310, 322, 326, 326]}}, "density_of_states": {"bin_width_cm-1": 20, "percent_of_modes": [1, 7, 9, 13, 6, 4, 9, 2, 0, 0, 2, 6, 8, 9, 10, 8, 7]}, "mean_frequency_cm-1": 179, "mean_frequency_by_element_cm-1": {"Cu": 108, "Hg": 56, "In": 122, "S": 255}, "debye_temperature_of_the_mean_frequency_K": 343, "widest_gap_cm-1": 51, "branch_groups": [{"branches": 15, "range_cm-1": [0, 147], "kinetic_energy_percent": {"Cu": 36, "In": 33, "Hg": 19, "S": 11}}, {"branches": 15, "range_cm-1": [198, 338], "kinetic_energy_percent": {"S": 89}}], "zero_point_energy_meV_per_atom": 33.3, "vibrational_free_energy_meV_per_atom": {"50 K": 32, "100 K": 27, "200 K": 5, "298 K": -27, "600 K": -168, "1000 K": -413}, "vibrational_entropy_J_per_K_mol_atoms": {"50 K": 6.3, "100 K": 14.2, "200 K": 26.9, "298 K": 35.7, "600 K": 52.4, "1000 K": 65.0}, "isochoric_heat_capacity_J_per_K_mol_atoms": {"50 K": 8.5, "100 K": 14.9, "200 K": 21.1, "298 K": 23.0, "600 K": 24.4, "1000 K": 24.8}, "isochoric_specific_heat_at_298_K_J_per_g_K": 0.321, "mean_on_site_force_constant_N_per_m": {"Cu": 55, "Hg": 69, "In": 149, "S": 133}, "rms_displacement_along_one_axis_at_298_K_Å": null, "rms_displacement_along_one_axis_at_0_K_Å": null, "rms_displacement_by_axis_at_298_K_Å": null}, "ground_state": {"method": "r²SCAN", "program": "dft", "energy_above_hull_meV_per_atom": 13, "magnetic_order": "none"}, "notes_on_the_results": {"notes": ["No mode is imaginary at the wavevectors that were calculated. Between them the interpolation dips to 9i cm⁻¹ in a few modes, which is probably its own error. Calculated directly at q = (1/8, 1/8, 0), where it gave 5i, the lowest mode is 18 cm⁻¹.", "The zone's boundary is listed only where a wave doubles the cell. The softest mode there has 80% of its kinetic energy on Hg, and moves the atoms mostly along b. Hg moves furthest.", "The displacements are unsettled and may be far off, and the sums at 50 to 200 K are less sure than the rest, since they rest on the longest waves, which the interpolation makes too soft.", "It's calculated as a metal, without LO–TO splitting, so if the real crystal has a gap, the top of each band of modes may be too low.", "The dispersion's lines are in the reciprocal axes of the conventional cell, and run from Γ up to the wave that doubles the primitive cell. A point with * is interpolated, which is least sure for the lowest branches, and can make a real mode imaginary. On a superlattice under 10 Å across, a low mode with * can be off by half or more, as one was in our test of HfVGe. Here the interpolation may well make the lowest modes too soft."]}, "run_times": {"this_property": ["r²SCAN single point, 221 runs: from 15 s (10 atoms, 320 k-points) to 6.1 min (80 atoms, 40 k-points) on 16 vCPUs, summing to 4.8 h.", "phonopy, phonon spectrum and thermal properties from given force constants (10 atoms): 2 s on 4 vCPUs (Intel Xeon).", "phonopy, phonon density of states from given force constants (10 atoms): 2 s on 4 vCPUs (Intel Xeon).", "phonopy, phonon dispersion from given force constants (10 atoms): 1 s on 4 vCPUs (Intel Xeon).", "Together these used 77 vCPU-hours."]}}